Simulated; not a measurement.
{"formula": "LiZnP", "space_group": "F-43m", "property": "the gap and the moments in a hybrid functional", "method": {"name": "a hybrid functional, starting from the crystal as relaxed in r²SCAN", "program": "dft", "settings": {"hybrid": "r2SCAN0"}, "run_in": "r²SCAN0", "as_run": ["The DFT code calculated the crystal as relaxed in r²SCAN, with no atom moved, in r²SCAN0, which has 25% exact exchange at every range, with the rest of exchange and correlation from r²SCAN."], "in_general": "Bands and any moments are made self-consistent in the hybrid from the ground state's magnetic order, with atoms held and without spin–orbit coupling. The less a crystal screens, the more exact exchange it needs. In our tests against 125 nonmagnetic solids' measured gaps, HSE06 was mostly nearer where PBE0 gave under 5 eV, which averaged 0.5 too wide. PBE0 was nearer above. Beyond 6.5 eV both fell short. The DFT code gives the levels and the moments, and our own scripts find the band edges among them."}, "notes": ["The DFT code calculated the crystal as relaxed in r²SCAN, with no atom moved, in r²SCAN0, which has 25% exact exchange at every range, with the rest of exchange and correlation from r²SCAN."], "structure": {"cell": {"a": 5.705}, "sites": [["Li", "4a", 0, 0, 0], ["Zn", "4b", 0.5, 0.5, 0.5], ["P", "4c", 0.25, 0.25, 0.25]], "relaxed_in": "r²SCAN", "starting_structure": "a measured one from the Crystallography Open Database"}, "values": {"band_gap_by_r²SCAN0_in_eV": 2.71}, "notes_on_the_results": {"notes": ["Band gap (r²SCAN0): 2.71 eV, indirect, from Γ to X. The least direct gap is 3.54 eV, at Γ. r²SCAN's own gap is 1.58 eV, and its least direct gap is 2.17 eV."]}, "run_times": {"this_calculation": ["r²SCAN0 single point (3 atoms, 6×6×6 k-mesh): 4 s on 16 vCPUs (Intel Xeon)."]}}